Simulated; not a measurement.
{"formula": "SrLa3In4", "space_group": "P4/mmm", "property": "relaxed structure and formation energy", "method": {"name": "r²SCAN", "program": "dft", "known_error": "On alloys and other crystals with few anions or none in our tests, it missed measured formation enthalpies by 0.05 eV per atom and volumes by 1.5% on average. Its competing phases and elements may have used any of our builds. Put on one zero, their energies agreed within 0.13 meV per atom in nine of ten, but about one magnetic run in fifty ended in another state."}, "notes": ["A learned potential took the relaxation's first steps, and DFT finished it. No distortion of lower symmetry was looked for, except any that an order of spins or orbitals brings, so the crystal may be unstable against one.", "The hull is built from a list of measured and predicted phases of these elements, in the same method. Most of those were relaxed by a learned potential and then loosely by DFT, which in a few left the potential's cell as it was.", "The states at the Fermi level are averaged over about 0.1 eV.", "A label such as La1 counts that element's sites, in the structure's order.", "The formation energy is relative to fcc Sr (ferromagnetic in r²SCAN, unlike the real metal; the moments lower that metal by about 8 meV per Sr atom), double hcp La and tetragonal In.", "Our list of phases has no other structure of this formula, so none was compared."], "values": {"formation_energy_eV_per_atom": -0.605, "energy_above_hull_meV_per_atom": 31, "cohesive_energy_eV_per_atom": 3.5, "band_gap_eV": 0.0, "states_at_fermi_level_per_eV_per_atom": 0.63, "unenhanced_sommerfeld_coefficient_mJ_per_K2_per_mol_of_atoms": 1.48, "density_g_per_cm3": 6.35, "volume_Å3_per_atom": 31.49, "magnetic_order": "none", "dimensions_of_bonding": 3, "is_polar": false, "nearest_neighbours_Å": {"La–In": 3.44, "Sr–In": 3.45}, "neighbours": {"Sr": "8 In at 3.45 Å and 6 La (4 at 3.97 and 2 at 4.00 Å)", "La1": "8 In at 3.44 Å, 4 La at 3.97 Å and 2 Sr at 4.00 Å", "La2": "8 In at 3.45 Å, 4 Sr at 3.97 Å and 2 La at 4.00 Å", "La3": "8 In at 3.44 Å and 6 La (4 at 3.97 and 2 at 4.00 Å)", "In": "6 La (4 at 3.44 and 2 at 3.45 Å) and 2 Sr at 3.45 Å"}, "shortest_distances_of_other_pairs_Å": {"In–In": 3.97}, "lowest_mixture_of_other_formulas": [{"formula": "LaIn", "space_group": "I4/mmm", "share_of_atoms": 0.75, "formation_energy_eV_per_atom": -0.66, "structure_is_from": "our own calculations"}, {"formula": "SrIn", "space_group": "Fdd2", "share_of_atoms": 0.25, "formation_energy_eV_per_atom": -0.564, "structure_is_from": "the Materials Project"}], "energy_above_that_mixture_meV_per_atom": 31}, "structure": {"cell": {"a": 5.61, "c": 8.005}, "sites": [["Sr", "1a", 0, 0, 0], ["La", "1b", 0, 0, 0.5], ["La", "1c", 0.5, 0.5, 0], ["La", "1d", 0.5, 0.5, 0.5], ["In", "4i", 0, 0.5, 0.2516]], "relaxed_in": "r²SCAN", "before_relaxation": {"source": "a calculated one from the Alexandria database", "space_group": "P4/mmm", "cell": {"a": 5.622, "c": 7.971}, "sites": [["Sr", "1a", 0, 0, 0], ["La", "1b", 0, 0, 0.5], ["La", "1c", 0.5, 0.5, 0], ["La", "1d", 0.5, 0.5, 0.5], ["In", "4i", 0, 0.5, 0.252]]}}, "notes_on_the_results": {"notes": ["The relaxed crystal is itself among the listed phases, one from Alexandria.", "No lower state came from starting with parallel or opposed spins."]}, "run_times": {"relaxation_and_ground_state": ["The learned potential PET-MAD, first guess at the structure, which DFT may not use (8 atoms): 13 s on 4 vCPUs (AMD EPYC).", "r²SCAN single point, 9 runs (8 atoms): from 9 s (150 k-points, light settings) to 19 s (150 k-points, spin-polarised, light settings) on 4 vCPUs (AMD EPYC), summing to 2.0 min.", "r²SCAN single point, 3 runs (16 atoms, spin-polarised, light settings): from 11 s (100 k-points) to 14 s (96 k-points) on 16 vCPUs (AMD EPYC), summing to 38 s.", "r²SCAN relaxation (8 atoms, 150 k-points, 4 steps): 17 s on 4 vCPUs (AMD EPYC).", "r²SCAN single point with band energies (8 atoms, 245 k-points, bands at 108 k-points): 9 s on 16 vCPUs (AMD EPYC).", "Together these used 23 vCPU-minutes."]}}